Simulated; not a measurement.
{"formula": "KCuPuSeS2", "space_group": "P2_1/m", "property": "relaxed structure and formation energy", "method": {"name": "r²SCAN+rVV10", "program": "dft", "known_error": "On compounds of Pa to Cm in our tests, with or without rVV10, it missed over 50 measured formation enthalpies by 0.07 to 0.08 eV per atom and 147 volumes by 2.2% on average."}, "notes": ["The hull is built from a list of measured and predicted phases of these elements, in the same method. Most of those were relaxed by a learned potential and then loosely by DFT, which in a few left the potential's cell as it was.", "In our tests the cohesive energies of 22 transition metals missed by 0.4 eV per atom on average, and a compound carries its elements' errors in proportion.", "In our tests the cohesive energies of Th to Cm missed by up to 1 eV per atom.", "The density takes Pu's mass number as 244.", "A label such as S1 counts that element's sites, in the structure's order.", "Our list of phases has no other structure of this formula, so none was compared.", "A partly filled 5f shell has several states in r²SCAN, and a calculation can end in one that is up to 0.1 eV per atom above the lowest, with another gap and another ranking of the magnetic orders.", "The moments on plutonium are the spins alone, without the orbital moment, which opposes the spin and is usually as large or larger. The real moments on plutonium, and their order, may be quite different, or they may vanish. With five 5f electrons plutonium's real moment is about 1 μB at most, and with six it is zero, so a larger spin here doesn't mean a larger real moment.", "Plutonium has no stable isotope, so this crystal is radioactive.", "r²SCAN puts the filled 5f levels of plutonium too high and the empty ones too low, which can close a gap, and then makes its magnetic order unreliable.", "r²SCAN+rVV10 can give a metal moments that are too large, or that the real one lacks, and can choose the wrong order."], "caution": "Some of these results are doubtful; see the notes after them.", "values": {"formation_energy_eV_per_atom": -1.404, "energy_above_hull_meV_per_atom": 42, "cohesive_energy_eV_per_atom": 4.34, "band_gap_eV": 0.0, "states_at_fermi_level_per_eV_per_atom": null, "unenhanced_sommerfeld_coefficient_mJ_per_K2_per_mol_of_atoms": null, "density_g_per_cm3": 5.41, "volume_Å3_per_atom": 25.07, "magnetic_order": "ferromagnetic", "kind_of_order_is_decided_in_this_method": false, "net_moment_μB_per_formula_unit": 4.16, "formation_energy_with_spin_orbit_eV_per_atom": -1.414, "band_gap_with_spin_orbit_eV": 0.0, "states_at_fermi_level_with_spin_orbit_per_eV_per_atom": null, "dimensions_of_bonding": 3, "is_polar": false, "nearest_neighbours_Å": {"Cu–S": 2.32, "Cu–Se": 2.45, "Pu–S": 2.69, "K–S": 3.21}, "neighbours": {"K": "5 S (2 at 3.21, 2 at 3.24 and 1 at 3.33 Å) and 2 Se at 3.34 Å", "Cu": "1 S at 2.32 Å, 3 Se (1 at 2.45 and 2 at 2.48 Å) and 2 Cu at 2.72 Å [CuSSe₃ tetrahedron, angles 106 to 113°]", "Pu": "5 S (2 at 2.69, 1 at 2.73 and 2 at 2.74 Å) and 1 Se at 2.79 Å [PuS₅Se octahedron, angles 84 to 96°]", "Se": "3 Cu (1 at 2.45 and 2 at 2.48 Å), 1 Pu at 2.79 Å and 2 K at 3.34 Å", "S1": "1 Cu at 2.32 Å, 2 Pu at 2.69 Å and 3 K (2 at 3.24 and 1 at 3.33 Å)", "S2": "3 Pu (1 at 2.73 and 2 at 2.74 Å) and 2 K at 3.21 Å"}, "shortest_distances_of_other_pairs_Å": {"Cu–Pu": 3.31, "K–Cu": 3.72}, "lowest_mixture_of_other_formulas": [{"formula": "KCuPuS3", "space_group": "Cmcm", "share_of_atoms": 0.667, "formation_energy_eV_per_atom": -1.497, "structure_is_by_analogy": true}, {"formula": "KCuPuSe3", "space_group": "Cmcm", "share_of_atoms": 0.333, "formation_energy_eV_per_atom": -1.345, "structure_is_by_analogy": true}], "energy_above_that_mixture_meV_per_atom": 42}, "structure": {"cell": {"a": 8.544, "b": 4.001, "c": 9.165, "beta": 106.26}, "sites": [["K", "2e", 0.1934, 0.25, 0.2285], ["Cu", "2e", 0.0789, 0.25, 0.5918], ["Pu", "2e", 0.6749, 0.25, 0.1582], ["Se", "2e", 0.7831, 0.25, 0.475], ["S", "2e", 0.118, 0.25, 0.8523], ["S", "2e", 0.5466, 0.25, 0.8493]], "relaxed_in": "r²SCAN+rVV10", "before_relaxation": {"source": "a calculated one from the Open Quantum Materials Database", "space_group": "P2_1/m", "cell": {"a": 8.378, "b": 3.992, "c": 9.594, "beta": 108.11}, "sites": [["K", "2e", 0.2198, 0.25, 0.2525], ["Cu", "2e", 0.079, 0.25, 0.5953], ["Pu", "2e", 0.6822, 0.25, 0.1517], ["Se", "2e", 0.7734, 0.25, 0.4602], ["S", "2e", 0.1028, 0.25, 0.8446], ["S", "2e", 0.5416, 0.25, 0.8575]]}}, "notes_on_the_results": {"notes": ["DFT reaches this structure both by itself and after a learned potential has taken the relaxation's first steps. No distortion of lower symmetry was looked for, except any that an order of spins or orbitals brings, so the crystal may be unstable against one.", "The values with spin–orbit coupling rest on a further run, with no atom moved and the spins started along c. All the others leave it out. With Pa to Cm we haven't tested the coupling's effect on the formation energy against measurement, and it can differ much between functionals and between programs. The states vary steeply with energy near the Fermi level, so their average can be far from the density at that level itself.", "Spin–orbit coupling's changes are from two runs, with it and without it. The run without it is a repeat from larger moments, since a first one ended in another state. The run with it is a repeat from larger moments, since a first one ended in another state. The run without it has the ground state's energy to within 3 meV per atom, and no repeat with it ended clearly lower, though a few starts can't rule out a lower state.", "Through its 3 Se and 1 S, Cu shares edges with 2 Cu and 2 Pu, and corners with 2 Cu (Cu–Se–Cu 107°) and 1 Pu. Through its 1 Se and 5 S, Pu shares edges with 2 Cu and 4 Pu, and a corner with 1 Cu. That count leaves out K.", "The formation energy is relative to bcc K, fcc Cu, distorted δ-Pu (not its usual form, antiferromagnetic in r²SCAN+rVV10, unlike the real metal), trigonal Se and orthorhombic S₈.", "The magnetic order is undecided, since the lowest states are too close to rank with confidence.", "Its density of states at the Fermi level with spin–orbit coupling isn't given, since the runs for that may have filled the f orbitals differently from the ground state.", "No value is given for the states at the Fermi level or the Sommerfeld coefficient, since the states vary too steeply with energy there for an average to describe them."]}, "run_times": {"relaxation_and_ground_state": ["The learned potential PET-OMat, first guess at the structure, which DFT may not use (12 atoms): 9 s on 4 vCPUs (AMD EPYC).", "r²SCAN+rVV10 single point, 2 runs (12 atoms, 36 k-points, spin-polarised): 2.2 to 2.3 min each on 4 vCPUs (Intel Xeon).", "r²SCAN+rVV10 single point, 15 runs (spin-polarised): from 18 s (12 atoms, 120 k-points, light settings) to 21 min (48 atoms, 32 k-points, light settings) on 16 vCPUs, summing to 54 min.", "r²SCAN+rVV10 single point, 2 runs (spin-polarised): 20 min (24 atoms, 192 k-points) and 3.7 h (48 atoms, 96 k-points) on 32 vCPUs (Intel Xeon).", "r²SCAN+rVV10 relaxation, 3 runs (12 atoms, spin-polarised): from 4.2 min (288 k-points, 2 steps) to 7.5 min (144 k-points, 8 steps) on 16 vCPUs (Intel Xeon), summing to 16 min.", "r²SCAN+rVV10 relaxation, 2 runs (48 atoms, spin-polarised): 86 min (96 k-points, 7 steps) and 1.7 h (36 k-points, 6 steps) on 32 vCPUs (Intel Xeon).", "r²SCAN+rVV10 relaxation, with its SCF unconverged (48 atoms, 36 k-points, spin-polarised): 22 min on 16 vCPUs (Intel Xeon).", "r²SCAN+rVV10 single point, with its SCF unconverged (48 atoms, 96 k-points, spin-polarised): 30 min on 32 vCPUs (Intel Xeon).", "r²SCAN+rVV10 single point with band energies, 2 runs (12 atoms, 384 k-points, spin-polarised): 2.9 min (bands at 30 k-points) and 4.5 min (bands at 213 k-points) on 16 vCPUs (Intel Xeon).", "r²SCAN+rVV10 single point with density of states (12 atoms, 70 k-points, 560-point k-mesh for the density of states, spin-polarised): 2.3 min on 16 vCPUs (Intel Xeon).", "r²SCAN+rVV10 single point with density of states (12 atoms, 70 k-points, 560-point k-mesh for the density of states, spin-polarised): 23 min on 4 vCPUs (Intel Xeon).", "r²SCAN+rVV10+SOC single point with density of states, 3 runs (12 atoms, 70 k-points, 560-point k-mesh for the density of states): 16 to 33 min each on 16 vCPUs (Intel Xeon), summing to 67 min.", "Together these used 293 vCPU-hours."]}}